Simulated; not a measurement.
{"material": "amorphous Si₈₄B₁₆ oxynitride with 21% N", "family": "silicate glasses and oxynitrides", "design": {"base": "Si", "second": "B", "second_percent": 16, "third": null, "third_percent": 0, "fourth": null, "fourth_percent": 0, "nitrogen": 21}, "nominal_atomic_percent": {"B": 5.84, "N": 13.33, "O": 50.14, "Si": 30.68}, "method": "One cell of this glass, which learned potentials quenched from the melt and DFT then relaxed. One cell's values scatter about the glass's. Springs kept the hot anions from pairing. So fast a quench leaves more disorder than a real glass has, and the composition may really crystallise or unmix. VASP then calculated the cells in r²SCAN+rVV10 at one k-point, without spin. A cell counts as relaxed if no force is over 0.15 eV/Å. A learned potential proposes how the ions follow a strain or a field, and directions in which it slides are pinned. That can leave one cell's modulus a fifth too high. The moduli are Voigt's averages, an upper bound. Neighbours are counted within 1.32 times the cation's usual distance to its three nearest anions, and their means are over the cations. The mean bond length averages each kind of bond's median. The formation energy is from the elements' crystals and molecules, whose runs had their own cutoff and k-meshes, with no correction. The electrons' responses are plain r²SCAN's. The spectrum is of independent electrons on a finer mesh, with the empty bands raised by HSE06's shift. Tauc's line is fitted where α is 30,000 to 200,000 per cm, and no gap is given where it ends well below the cells' lowest transitions. The index is at 633 nm, from ε∞ in a finite field, with that spectrum's dispersion.", "check_against_measurements": {"summary": "Against measurements on dense films and bulk glasses of oxides and oxynitrides, this method's mean error, and its root-mean-square error in a change, were: density 1% low and 5% (45 cases); Young's modulus 18% low and 21% (29 cases); index 1% high and 3% (34 cases); dielectric constant κ 3% low and 37% (76 cases); Tauc gap 13% low and 23% (31 cases, and 1 with no value). Over amorphous materials of all sorts, they were 1% high and 2% for 50 bond lengths, and 1% high and 13% for 53 coordination numbers. No formation energy or thermal conductivity was compared.", "properties": {"density": {"bar": "met", "least_change_taken_as_resolved": "12%"}, "Young's modulus": {"bar": "missed, with an error in a change of 21% (23% among films), against a bar of 11% and 64% for predicting no change", "least_change_taken_as_resolved": "26%"}, "refractive index": {"bar": "missed, with an error in a change of 4.1% among films, against a bar of 3.5% and 19% for predicting no change", "least_change_taken_as_resolved": "7%"}, "dielectric constant κ": {"bar": "missed, with an error in a change of 37% (45% among films), against a bar of 15% and 90% for predicting no change", "least_change_taken_as_resolved": "45%"}, "Tauc gap": {"bar": "missed, with an error in a change of 23%, against a bar of 9% and 39% for predicting no change", "least_change_taken_as_resolved": "26%"}, "mean bond length": {"bar": "missed, with an error in a change of 2.7% among films, against a bar of 2% and 22% for predicting no change", "least_change_taken_as_resolved": "4%"}, "mean coordination number": {"bar": "missed, with an error in a change of 13% (15% among films), against a bar of 10% and 69% for predicting no change", "least_change_taken_as_resolved": "17%"}}}, "caution": "Some of these results are doubtful; see the notes after them.", "atoms_in_the_cell": {"B": 6, "N": 14, "O": 52, "Si": 32}, "density_g_per_cm3": 2.113, "youngs_modulus_gpa": 71.666, "mean_coordination": 3.789, "mean_bond_length_angstrom": 1.619, "formation_energy_ev_per_atom": -2.414, "static_dielectric_constant": 3.969, "refractive_index": 1.514, "tauc_gap_ev": 5.685, "bulk_modulus_gpa": 46.484, "shear_modulus_gpa": 28.827, "electronic_dielectric_constant": 2.259, "hse06_gap_between_levels_at_gamma_ev": 4.69, "failures": [], "structure_from_the_learned_potential": {"cubic_cell_side_angstrom": 11.569, "positions_angstrom": {"B": [[8.301, 0.753, 3.759], [5.17, 5.002, 11.54], [10.212, 11.447, 0.304], [7.505, 4.103, 7.387], [6.853, 6.633, 1.045], [5.591, 4.178, 9.312]], "N": [[6.811, 4.508, 8.64], [7.77, 5.345, 6.69], [2.584, 6.892, 6.774], [1.054, 6.145, 1.747], [8.679, 11.303, 3.062], [1.871, 0.032, 4.777], [1.905, 11.062, 7.543], [4.843, 5.203, 10.106], [4.453, 9.859, 0.387], [11.344, 10.896, 0.126], [7.696, 1.926, 4.187], [4.371, 11.451, 6.212], [1.606, 8.794, 0.49], [0.516, 1.778, 6.67]], "O": [[10.364, 8.72, 7.265], [0.607, 3.382, 1.577], [3.906, 7.499, 8.91], [0.776, 2.516, 4.037], [6.259, 7.824, 0.908], [4.549, 5.651, 2.951], [8.715, 9.615, 8.998], [6.306, 10.033, 7.853], [2.017, 1.168, 2.23], [5.17, 5.941, 7.323], [6.319, 5.498, 0.469], [7.743, 2.873, 6.881], [10.166, 5.024, 1.718], [8.59, 5.229, 3.995], [1.385, 4.439, 6.64], [3.522, 0.88, 9.625], [6.419, 9.855, 5.202], [2.772, 2.788, 8.01], [5.046, 2.92, 9.329], [9.042, 0.409, 0.465], [0.477, 7.882, 5.39], [7.976, 6.436, 1.792], [5.476, 2.345, 5.585], [7.064, 0.447, 6.39], [7.189, 7.305, 5.05], [5.567, 3.255, 2.938], [6.921, 1.335, 1.657], [2.055, 10.337, 10.18], [2.674, 7.052, 4.164], [7.115, 7.534, 8.369], [4.942, 8.205, 6.353], [5.079, 8.095, 3.725], [11.324, 9.153, 9.707], [4.371, 4.232, 0.755], [0.018, 6.46, 7.552], [2.933, 2.257, 5.502], [2.789, 10.241, 2.546], [0.237, 4.808, 11.095], [2.827, 6.534, 11.23], [3.32, 7.755, 1.813], [2.498, 3.297, 10.48], [4.18, 0.777, 3.688], [2.097, 5.49, 9.06], [2.731, 9.271, 5.577], [0.902, 0.943, 9.213], [0.387, 3.574, 8.816], [10.629, 11.143, 7.93], [7.989, 3.693, 2.037], [6.506, 9.188, 10.31], [2.937, 3.551, 2.843], [9.726, 6.831, 5.612], [7.091, 10.296, 1.02]], "Si": [[7.167, 9.114, 8.883], [1.232, 4.213, 10.03], [7.873, 11.556, 1.583], [1.933, 7.176, 0.898], [8.71, 5.104, 2.368], [1.432, 1.636, 5.214], [10.902, 7.469, 6.458], [5.987, 10.804, 6.463], [1.25, 3.075, 7.516], [6.724, 6.061, 7.854], [4.258, 1.347, 5.233], [4.158, 7.194, 7.316], [3.13, 9.419, 1.17], [7.009, 2.592, 2.669], [2.734, 0.109, 3.233], [4.345, 4.144, 2.383], [7.029, 1.935, 5.783], [1.491, 5.825, 7.461], [5.952, 8.331, 5.057], [2.255, 11.547, 9.193], [8.313, 6.147, 5.287], [5.989, 9.332, 0.286], [2.076, 7.823, 5.424], [3.536, 6.241, 9.859], [1.582, 2.688, 2.618], [0.72, 9.763, 10.944], [3.487, 2.483, 9.424], [3.936, 7.107, 3.19], [0.422, 0.412, 7.733], [0.135, 4.916, 1.209], [2.74, 10.794, 6.086], [10.272, 9.661, 8.564]]}}, "structure_relaxed_by_dft": {"cubic_cell_side_angstrom": 11.61, "positions_angstrom": {"B": [[8.299, 0.761, 3.775], [5.172, 5.062, 11.578], [10.327, 11.506, 0.372], [7.512, 4.113, 7.408], [6.895, 6.706, 1.046], [5.613, 4.202, 9.342]], "N": [[6.835, 4.538, 8.673], [7.773, 5.35, 6.695], [2.59, 6.867, 6.763], [1.112, 6.136, 1.737], [8.663, 11.37, 3.049], [1.886, 0.014, 4.804], [1.917, 11.11, 7.587], [4.856, 5.229, 10.137], [4.461, 9.87, 0.366], [11.509, 11.034, 0.259], [7.703, 1.943, 4.2], [4.376, 11.478, 6.232], [1.613, 8.828, 0.511], [0.524, 1.763, 6.695]], "O": [[10.513, 8.748, 7.373], [0.615, 3.38, 1.594], [3.891, 7.511, 8.905], [0.792, 2.511, 4.055], [6.345, 7.923, 0.949], [4.518, 5.658, 2.981], [8.726, 9.641, 8.983], [6.311, 10.057, 7.864], [2.02, 1.149, 2.252], [5.177, 5.94, 7.338], [6.296, 5.605, 0.473], [7.727, 2.872, 6.905], [10.233, 5.048, 1.717], [8.668, 5.32, 4.002], [1.391, 4.413, 6.652], [3.536, 0.872, 9.659], [6.415, 9.873, 5.216], [2.784, 2.774, 8.038], [5.058, 2.946, 9.354], [9.128, 0.387, 0.467], [0.466, 7.873, 5.427], [8.036, 6.46, 1.758], [5.474, 2.347, 5.599], [7.067, 0.437, 6.372], [7.183, 7.315, 5.07], [5.594, 3.276, 2.923], [6.997, 1.389, 1.631], [2.041, 10.382, 10.237], [2.658, 7.13, 4.146], [7.12, 7.559, 8.366], [4.937, 8.205, 6.353], [5.085, 8.11, 3.723], [11.292, 9.284, 9.854], [4.388, 4.272, 0.758], [0.023, 6.431, 7.575], [2.935, 2.247, 5.52], [2.822, 10.259, 2.561], [0.273, 4.807, 11.139], [2.819, 6.572, 11.227], [3.355, 7.768, 1.786], [2.52, 3.288, 10.511], [4.189, 0.758, 3.71], [2.115, 5.474, 9.069], [2.711, 9.287, 5.646], [0.907, 0.947, 9.256], [0.403, 3.568, 8.848], [10.665, 11.198, 7.982], [8.032, 3.749, 2.077], [6.531, 9.193, 10.33], [2.955, 3.531, 2.838], [9.707, 6.91, 5.726], [7.095, 10.414, 0.941]], "Si": [[7.178, 9.137, 8.893], [1.253, 4.201, 10.063], [7.912, 0.014, 1.555], [1.951, 7.199, 0.879], [8.778, 5.156, 2.377], [1.437, 1.619, 5.233], [10.946, 7.488, 6.522], [5.988, 10.833, 6.474], [1.259, 3.058, 7.544], [6.738, 6.074, 7.868], [4.262, 1.335, 5.257], [4.158, 7.186, 7.315], [3.15, 9.443, 1.172], [7.049, 2.628, 2.674], [2.741, 0.086, 3.254], [4.352, 4.157, 2.384], [7.028, 1.941, 5.796], [1.499, 5.803, 7.466], [5.951, 8.346, 5.063], [2.26, 11.582, 9.24], [8.334, 6.185, 5.321], [6.012, 9.39, 0.262], [2.067, 7.838, 5.444], [3.545, 6.253, 9.871], [1.592, 2.676, 2.631], [0.72, 9.846, 11.052], [3.51, 2.477, 9.451], [3.932, 7.132, 3.187], [0.425, 0.411, 7.772], [0.167, 4.92, 1.212], [2.742, 10.82, 6.125], [10.303, 9.72, 8.629]]}}, "notes_on_the_results": {"known_limit": "Over the 6 cells of amorphous Si₈₄B₁₆ oxynitride with 21% N, 8 of the 36 B atoms have only two neighbours. The learned potential's fast quench often leaves such atoms, so boron's coordination here, and the properties that depend on it, needn't be a real glass's."}, "run_times": ["melt and quench on the learned potential PET-MAD-S 1.6 (with VASP's single points, to correct its pressure), 6 runs (96 to 104 atoms): 6,336 to 7,091 s each on 4 vCPUs (AMD EPYC).", "r²SCAN+rVV10 relaxation in VASP, 6 runs (96 to 104 atoms): 211 to 835 s each on 16 vCPUs (AMD EPYC, Intel Xeon).", "r²SCAN response to a field in VASP, 4 runs (104 atoms): 699 to 1,884 s each on 16 vCPUs (AMD EPYC, Intel Xeon).", "r²SCAN+rVV10 force constants in VASP, 4 runs (104 atoms): 405 to 801 s each on 16 vCPUs (AMD EPYC, Intel Xeon).", "r²SCAN+rVV10 elastic constants in VASP, 6 runs (96 to 104 atoms): 689 to 1,688 s each on 16 vCPUs (AMD EPYC, Intel Xeon).", "HSE06 levels in VASP, 4 runs (104 atoms): 131 to 311 s each on 16 vCPUs (AMD EPYC).", "r²SCAN optical spectrum in VASP, 4 runs (104 atoms): 382 to 1,091 s each on 16 vCPUs (AMD EPYC, Intel Xeon)."]}